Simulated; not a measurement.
{"formula": "Rb2ZnI4", "space_group": "P2_1/m", "property": "Seebeck coefficient against doping and temperature", "of": {"carriers": "holes"}, "method": {"name": "Boltzmann equation at a constant relaxation time, on HSE06's bands with spin–orbit coupling, as our own script fitted them to its levels and r²SCAN's", "program": "The DFT code and BoltzTraP2 26.3.1", "known_error": "In our only tests with gaps over 1 eV in r²SCAN, on three oxides and TiCoSb, whose gaps reach 2.2 eV, it fell short of all 14 measured coefficients, typically by a third. Our checks add no k-points between the lines that a note describes, so a value can occasionally be off by several times what they show, above all where many bands cross near an edge, as in a supercell."}, "notes": ["Each mass is that of one parabolic band with as many holes and the same conductivity or Seebeck coefficient.", "While one sign of carrier conducts, the coefficient depends on how the relaxation time changes with energy, and not on its length. The second set of values has scattering in proportion to the density of states, which in doped crystals missed measurements by more, nearly always falling short, and sometimes had the wrong sign.", "The highest power factor is sought among the dopings of 10¹⁷ to 10²¹ per cm³ that give the coefficient the carriers' own sign, and leave the Fermi level within 0.5 eV of the gap.", "Doping only moves the Fermi level in the static crystal's bands, which is crude at 10²¹ per cm³. Phonon drag and polarons are left out, and whether the crystal can be so doped or so heated isn't calculated.", "The remaining notes are on the crystal's structure and ground state.", "The gap of a halide in r²SCAN+rVV10 is typically 25 to 35% too narrow, by our tests.", "With spin–orbit coupling a gap in r²SCAN+rVV10 is usually too narrow, so it needn't be nearer the real one than the gap without."], "caution": "Some of these results are doubtful; see the notes after them.", "structure": {"cell": {"a": 7.567, "b": 8.058, "c": 10.287, "beta": 109.81}, "sites": [["Rb", "2e", 0.1942, 0.25, 0.0376], ["Rb", "2e", 0.2967, 0.25, 0.5869], ["Zn", "2e", 0.8037, 0.25, 0.2163], ["I", "2e", 0.5798, 0.25, 0.3596], ["I", "2e", 0.6308, 0.25, 0.9472], ["I", "4f", 0.0256, 0.5066, 0.2799]], "relaxed_in": "r²SCAN+rVV10", "starting_structure": "a calculated one from the Materials Project"}, "values": {"net_doping_per_cm3": [1e+18, 1e+19, 1e+20, 1e+21], "seebeck_coefficient_microvolt_per_K": {"300 K": [525, 329, 155, 58], "600 K": [636, 438, 248, 95], "900 K": [694, 496, 300, 122]}, "seebeck_coefficient_with_scattering_by_density_of_states_microvolt_per_K": {"300 K": [454, 259, 90, 5], "600 K": [556, 359, 170, 31], "900 K": [618, 420, 226, 59]}, "seebeck_coefficient_by_axis_microvolt_per_K": {"best conducting": {"300 K": [530, 335, 160, 62], "600 K": [641, 444, 253, 95], "900 K": [696, 497, 302, 119]}, "second": {"300 K": [509, 314, 140, 28], "600 K": [614, 416, 226, 85], "900 K": [681, 483, 289, 126]}, "third": {"300 K": [502, 306, 124, 44], "600 K": [607, 410, 222, 117], "900 K": [696, 498, 307, 165]}}, "conductivity_over_relaxation_time_1e18_per_ohm_m_s": {"300 K": [0.03, 0.29, 2.6, 16], "600 K": [0.022, 0.22, 2.0, 14], "900 K": [0.016, 0.16, 1.6, 12]}, "conductivity_over_relaxation_time_by_axis_1e18_per_ohm_m_s": {"best conducting": {"300 K": [0.069, 0.68, 6.2, 42], "600 K": [0.053, 0.53, 5.0, 37], "900 K": [0.041, 0.41, 3.9, 30]}, "second": {"300 K": [0.014, 0.14, 1.2, 5.0], "600 K": [0.0089, 0.088, 0.8, 4.6], "900 K": [0.0061, 0.061, 0.58, 4.0]}, "third": {"300 K": [0.0059, 0.058, 0.46, 1.7], "600 K": [0.0034, 0.034, 0.3, 1.7], "900 K": [0.0024, 0.024, 0.23, 1.7]}}, "fermi_level_below_the_valence_band_top_eV": {"300 K": [-0.09, -0.03, 0.04, 0.19], "600 K": [-0.25, -0.13, -0.01, 0.17], "900 K": [-0.45, -0.27, -0.08, 0.14]}, "conductivity_mass_in_electron_masses": {"300 K": [0.95, 0.96, 1.1, 1.7], "600 K": [1.3, 1.3, 1.4, 1.9], "900 K": [1.7, 1.7, 1.8, 2.3]}, "seebeck_mass_in_electron_masses": {"300 K": [1.3, 1.3, 1.4, 2.0], "600 K": [1.5, 1.5, 1.6, 1.7], "900 K": [1.6, 1.6, 1.6, 1.5]}, "highest_power_factor_over_relaxation_time_1e10_W_per_m_K2_s": {"300 K": 6.3, "600 K": 16, "900 K": 21}, "doping_at_that_power_factor_per_cm3": {"300 K": 1e+20, "600 K": 4e+20, "900 K": 5e+20}, "seebeck_coefficient_at_that_power_factor_microvolt_per_K": {"300 K": 138, "600 K": 152, "900 K": 176}, "gap_of_these_bands_eV": 3.91}, "ground_state": {"method": "r²SCAN+rVV10", "program": "dft", "energy_above_hull_meV_per_atom": 0, "magnetic_order": "none"}, "notes_on_the_results": {"notes": ["The bands are r²SCAN's, corrected by a fit to HSE06's own levels at 34 k-points. Near the edges the fit misses a point that is left out of it by about 2 meV, on average.", "The bands have a gap of 3.91 eV, against a gap of 3.42 eV in r²SCAN with spin–orbit coupling.", "Within 0.3 eV of their top, the valence bands have maxima at Γ (one valley), at the zone-boundary point k = (0, 0, 0.5) (one valley, 0.14 eV lower) and at Γ (one valley, 0.25 eV lower). Here k is in the reciprocal axes of the conventional cell. Valleys with a barrier of under 15 meV between them count as one. Where two bands cross, the interpolation can make the crossing look like a valley.", "The sums count the calculated bands' states within 1.2 eV of the band edges, with BoltzTraP2's limit on the Fermi function's argument (fd._FD_XMAX) set to 60. For the second set, our script finds the mean squared velocity at each energy in bins of 0.005 meV, on up to eight randomly shifted k-meshes.", "BoltzTraP2 interpolated the bands from 385 k-points that symmetry leaves distinct, and misses further points near the edges by about 1 meV. The crystal's lattice planes lie up to 9.7 Å apart, so each k-point near a band edge was put on a line of 12 across the zone, at right angles to those planes. As a check, the sums were repeated with lines of half as many, and with a Fourier series that is smoother from one line to the next, each time with other random shifts. That changes the given tables of Seebeck coefficients and conductivities by 2% or less, with a coefficient's size taken as at least 86 μV/K and at most 500.", "The values without an axis are for grains of all orientations side by side. In so low a symmetry the axes are the conductivity's principal ones, which are found anew at each doping and temperature. It can conduct under 5% as well along the third as it does at best, so the coefficient there is of little use."]}, "run_times": {"this_property": ["r²SCAN single point (14 atoms, 3×3×3 k-mesh): 15 s on 4 vCPUs (AMD EPYC).", "r²SCAN single point (14 atoms, 72 k-points): 11 s on 16 vCPUs (AMD EPYC).", "r²SCAN single point with band energies (14 atoms, 3×3×3 k-mesh, bands at 51 k-points): 16 s on 16 vCPUs (AMD EPYC).", "r²SCAN single point with band energies (14 atoms, 3×3×3 k-mesh, bands at 16 k-points): 22 s on 4 vCPUs (AMD EPYC).", "r²SCAN+SOC single point with band energies, 6 runs (14 atoms, 3×3×3 k-mesh): from 19 s (bands at 4 k-points) to 96 s (bands at 46 k-points) on 16 vCPUs, summing to 5.3 min.", "Gaussian-process model of a hybrid's correction to the bands, 3 runs: 1 s each on 4 vCPUs (AMD EPYC), summing to 3 s.", "HSE06+SOC single point with band energies, 3 runs (14 atoms, 6 k-points, light settings): from 60 s to 2.8 min (both of those: bands at 9 k-points) on 32 vCPUs, summing to 5.8 min.", "r²SCAN+SOC single point with band energies, 4 runs (14 atoms, 3×3×3 k-mesh): from 72 s to 3.0 min (both of those: bands at 62 k-points) on 16 vCPUs (Intel Xeon), summing to 9.3 min.", "BoltzTraP2, band interpolation and Boltzmann transport, 3 runs (14 atoms, 13 bands): from 11 s to 13 s (both of those: 385 irreducible k-points) on 4 vCPUs (AMD EPYC), summing to 35 s.", "BoltzTraP2, band interpolation and search for valleys (14 atoms, 13 bands, 144 irreducible k-points): 2 s on 4 vCPUs (AMD EPYC).", "Together these used 7.2 vCPU-hours."]}}